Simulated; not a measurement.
{"formula": "Sr2MgP2", "space_group": "Cmc2_1", "property": "orbital make-up of the electronic states", "method": {"name": "r²SCAN+rVV10, with Löwdin's projections of the states", "program": "our DFT code", "known_error": "In our tests on 61 crystals, our DFT code and VASP agreed within 0.05 eV on a centre and 1 point on a share nine times in ten, but another choice of orbitals often changes a share by 10 to 60% of itself, and typically moves a centre by 0.1 eV, or by 0.3 for an early metal's d and 0.7 for a metal's p."}, "notes": ["Our DFT code projects the states on free atoms' orbitals, made orthogonal by Löwdin's method, and our own script averages over energy, so counts and shares are approximate.", "A shell's centre is the mean energy of the middle 80% of its filled states, over all its element's atoms, and its marks are the means around their 10% and 90% points. Its count includes its share of the bonds, so a formally empty shell has one too.", "Energies are from the valence-band top, and states are counted down to −17 eV. A shell may have gaps between its marks, so its centre is a mean and needn't be a level. Weight in a distant band can pull a mark far out, and the centre too.", "The shares of the highest filled and the lowest empty state are means over any states that are degenerate with them. Those within 0.3 eV can differ, since a flatter band nearby can outweigh that state.", "The rest of the states lies in shells that aren't named, such as most elements' outer s, or in no orbital, as between the atoms. Most metals' empty p shells aren't projected on, so their neighbours' counts and shares take in part of that weight.", "The empty d shell of Sr is projected on for the shares, and not for the counts.", "The d shell of Sr is wide enough to take in part of the neighbours' states, so its weight in the filled states can be too high.", "The remaining notes are on the crystal's structure and ground state.", "The gap in r²SCAN+rVV10 is typically 20 to 30% too narrow, by our tests."], "values": {"filled_shells": {"P 3p": {"electrons_per_atom": 5.0, "centre_eV": -1.35, "lower_mark_eV": -2.8, "upper_mark_eV": -0.6}}, "shares_within_0.3_eV_of_the_valence_band_top_percent": {"P 3p": 84, "Sr 4d": 13, "the rest": 3}, "shares_within_0.3_eV_of_the_conduction_band_bottom_percent": {"Sr 4d": 82, "P 3p": 4, "the rest": 14}, "shares_of_the_highest_filled_state_percent": {"P 3p": 88, "Sr 4d": 10, "the rest": 2}, "shares_of_the_lowest_empty_state_percent": {"Sr 4d": 85, "P 3p": 2, "the rest": 13}}, "structure": {"cell": {"a": 4.321, "b": 16.373, "c": 7.532}, "sites": [["Sr", "4a", 0, 0.0386, 0], ["Sr", "4a", 0, 0.2038, 0.3342], ["Mg", "4a", 0, 0.4052, 0.1474], ["P", "4a", 0, 0.1706, 0.7289], ["P", "4a", 0, 0.4415, 0.7992]], "relaxed_in": "r²SCAN+rVV10", "starting_structure": "a calculated one, made by putting other elements into a structure from the Materials Project or the Crystallography Open Database and relaxing it with the learned potential PET-OMat"}, "ground_state": {"method": "r²SCAN+rVV10", "program": "our DFT code", "energy_above_hull_meV_per_atom": 0, "magnetic_order": "none"}, "run_times": {"this_property": ["Our DFT code, r²SCAN+rVV10 single point with density of states, 2 runs (10 atoms, 144 k-points, 1,352-point k-mesh for the density of states): 38 s each on 16 vCPUs (AMD EPYC).", "Of these, the runs added for the analysis of the shells (methods run: r²SCAN+rVV10) used 10 vCPU-minutes.", "Of these, the runs added for the analysis of the band edges (methods run: r²SCAN+rVV10) used 10 vCPU-minutes.", "A calculation may also rest on runs that weren't added for it."]}}